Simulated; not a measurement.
{"title": "The residual resistivity of Al3Sc (L12) with Ru on sites of Al, 12.0 for each 100 of all its sites, which is 16% of its Al sites", "composition, at.%": {"Sc": 25.0, "Al": 63.0, "Ru": 12.0}, "the perfect crystal": "Al3Sc (L12), Pm-3m (221)", "series": ["The residual resistivity of Al3Sc (L12) with Ru on sites of Al", "The residual resistivity of Al3Sc (L12) with defects, about 12 for each 100 of all the crystal's sites", "The residual resistivity of aluminides with Ru on sites of Al, about 12 for each 100 of all the crystal's sites"], "method": "The Kubo–Greenwood formula, summed by our own script on the levels and velocities of plane-wave PAW DFT in VASP 6.6.1, in r²SCAN, PBEsol and LDA, all on structures that PBEsol relaxed at 400 eV on 2×2×2 k-points. Each method has one self-consistent run on each cell, on 8 other inequivalent k-points, at 400 eV, with a Gaussian smearing of 0.1 eV and the PBE PAW datasets Al, Sc_sv and Ru. The runs have no spin, and no moments were tried. A periodic cell conducts perfectly by itself, so each one's conductivity, as a mean over directions, was summed with an added scattering rate η of 0.1 to 0.5 eV (a Lorentzian's half width), and fitted to 1/(ρ + aη) + cη. The result is the cells' mean ρ, and the extrapolation is our own. The atoms are at rest, so it leaves out phonons, as well as grain boundaries, surfaces, spin–orbit coupling and localisation beyond the cell.", "structures found by": "Three supercells of different shapes each had 52 Sc and 156 Al sites. In each, 25 random Al atoms were replaced by Ru. Each cell was shaken and relaxed on the learned potential PET-MAD, and PBEsol then relaxed its atoms and its cell. The disorder is frozen in, and wasn't annealed. We didn't calculate whether the crystal would hold so much, or would hold it in this form, so a real film may instead have other defects, clusters or a second phase.", "our tests": "We compared about 680 of our results with about 3 defects for each 100 sites, in PBEsol, with the dilute limit by another method and program, which they needn't match exactly. In hosts with ample carriers, about 530 defects with no spin gave a median of 0.99 times that limit, with four fifths between 0.78 and 1.22 times, and all between 0.3 and 2.5. Another 70 weak scatterers, whose limit is under 5 µΩ·cm, gave 0.8 to 2.3 times, and 34 that were run with spin 0.2 to 1.9. In semimetals and other hosts with few carriers, 46 gave 0.1 to 3.3 times. That leaves out the cases that we call unresolved and ten whose guests lay in another place, and no larger amount was compared. The functionals share these errors, so their spread is no bound on them.", "lab check": "This method narrowly passed its lab check on crystals. r²SCAN (or PBEsol, for three with moments) was off by a factor of 1.32 on average, where our limit for passing is 1.35, against the measured residual resistivities of 21 crystals with 2 to 26% of vacancies or solutes. It gave 0.6 to 1.3 times the measured value, but 3.5 times for one nitride whose perfect crystal is unstable. It put in the right order all ten pairs that differ only in amount, and whose measured values differ by over 20%. None had interstitials or exchanged atoms, and none was of NiAl, TiN, Ru, Mo, Rh or Ir.", "results": {"r²SCAN": {"the residual resistivity, in µΩ·cm": 133, "the same from each cell alone, µΩ·cm": [135, 137, 127], "the same from η of 0.2 to 0.6 eV, µΩ·cm": 134, "the same for the perfect crystal, which should give zero, µΩ·cm": 0.2, "states at the Fermi level, per eV and atom": 0.43, "the perfect crystal's states there": 0.29}, "PBEsol": {"the residual resistivity, in µΩ·cm": 130, "the same from each cell alone, µΩ·cm": [132, 132, 125], "the same from η of 0.2 to 0.6 eV, µΩ·cm": 130, "the same for the perfect crystal, which should give zero, µΩ·cm": 0.3, "states at the Fermi level, per eV and atom": 0.46, "the perfect crystal's states there": 0.31}, "LDA": {"the residual resistivity, in µΩ·cm": 130, "the same from each cell alone, µΩ·cm": [132, 132, 126], "the same from η of 0.2 to 0.6 eV, µΩ·cm": 130, "the same for the perfect crystal, which should give zero, µΩ·cm": 0.3, "states at the Fermi level, per eV and atom": 0.47, "the perfect crystal's states there": 0.31}}, "the methods' range, as % of their mean": 2, "the resistivity over the number of defects for each 100 of all the sites, µΩ·cm": {"r²SCAN": 11, "PBEsol": 11, "LDA": 11}, "each element's rough share of the states at the Fermi level within the atoms' spheres, in r²SCAN, %": {"Sc": 39, "Al": 17, "Ru": 44}, "the relaxed cells, in PBEsol": {"density, g/cm³": 4.07, "the perfect crystal's density, g/cm³": 3.09, "swelling over the perfect crystal with as many sites, % by volume (unsure by 0.5 points or more)": -2.8, "the largest principal strain of any cell against the perfect crystal, at equal volumes, % (unsure by up to 2 points)": 0.6, "rms move of the atoms from their sites, Å": 0.12, "shortest and typical distance from an atom of the first element to the nearest of the second, Å": {"Ru–Ru": [2.88, 2.99], "Ru–Sc": [2.63, 2.78], "Ru–Al": [2.58, 2.69], "Sc–Sc": [3.64, 3.98], "Sc–Al": [2.72, 2.8], "Al–Al": [2.66, 2.74]}}, "the first cell": {"vectors, Å": [[0.008, 8.054, -12.174], [-0.001, 12.07, 8.109], [16.161, 0.004, -0.008]], "atoms, Å": [["Al", 16.07, 10.02, -10.09], ["Al", 2.02, 7.96, -10.1], ["Al", 2.02, 1.92, -0.1], ["Al", 0.05, 6.06, -1.98], ["Al", 2.08, 4.24, -1.96], ["Al", 2.07, 6.05, -3.98], ["Al", 0.08, 6.1, 1.98], ["Al", 1.96, 4.04, 1.98], ["Al", 16.09, 10.07, -6.14], ["Al", 2.09, 8.33, -6.05], ["Al", 2.08, 10.07, -8.1], ["Al", 2.02, 8.1, -2.04], ["Al", 16.15, 9.98, 2.07], ["Al", 1.99, 10.04, 0.0], ["Al", 0.11, 10.14, 6.08], ["Al", 1.99, 16.04, -6.06], ["Al", 2.01, 10.06, 4.04], ["Al", 16.06, 14.07, -6.08], ["Al", 2.08, 11.82, -6.01], ["Al", 1.94, 6.05, 4.03], ["Al", 1.94, 11.96, -2.06], ["Al", 1.95, 14.07, -3.88], ["Al", 0.11, 14.14, 2.04], ["Al", 2.02, 12.05, 1.98], ["Al", 2.0, 14.11, -0.08], ["Al", 0.1, 1.94, -2.04], ["Al", 2.02, 14.09, 4.07], ["Al", 0.01, 18.12, -2.01], ["Al", 1.98, 16.13, -1.99], ["Al", 2.04, 18.17, -4.14], ["Al", 0.35, 6.05, -6.1], ["Al", 4.03, 10.06, -10.19], ["Al", 6.1, 8.0, -10.14], ["Al", 6.05, 2.03, -0.05], ["Al", 6.0, 4.11, -2.05], ["Al", 5.99, 6.08, -4.04], ["Al", 3.73, 6.09, 1.99], ["Al", 6.04, 4.06, 2.02], ["Al", 6.0, 6.05, -0.12], ["Al", 6.01, 8.15, -6.08], ["Al", 6.05, 10.08, -8.01], ["Al", 4.03, 10.13, -2.04], ["Al", 5.98, 7.99, -2.05], ["Al", 6.06, 10.13, -4.09], ["Al", 3.91, 9.98, 1.99], ["Al", 6.02, 7.99, 1.99], ["Al", 6.01, 10.07, -0.12], ["Al", 3.92, 10.09, 6.06], ["Al", 6.07, 15.87, -6.08], ["Al", 6.01, 10.02, 4.08], ["Al", 4.02, 14.06, -6.05], ["Al", 6.04, 12.18, -6.08], ["Al", 6.05, 14.07, -8.1], ["Al", 4.25, 14.02, -2.07], ["Al", 3.93, 14.14, 2.01], ["Al", 6.03, 12.08, 2.04], ["Al", 6.05, 14.06, -0.02], ["Al", 3.9, 1.96, -2.05], ["Al", 6.07, 12.08, 6.07], ["Al", 6.02, 14.11, 4.07], ["Al", 3.98, 18.09, -2.01], ["Al", 6.1, 16.06, -2.12], ["Al", 6.1, 18.05, -4.12], ["Al", 3.68, 6.02, -6.16], ["Al", 6.08, 4.08, -6.08], ["Al", 6.09, 6.05, -8.08], ["Al", 8.11, 10.04, -10.13], ["Al", 10.14, 7.9, -10.14], ["Al", 10.12, 1.96, 0.01], ["Al", 8.12, 6.04, -2.05], ["Al", 10.12, 3.93, -2.11], ["Al", 10.13, 6.11, -4.06], ["Al", 8.1, 6.06, 1.98], ["Al", 10.14, 4.02, 2.03], ["Al", 10.13, 6.05, 0.01], ["Al", 8.18, 10.02, -6.09], ["Al", 10.11, 10.04, -8.02], ["Al", 7.99, 10.16, -2.08], ["Al", 10.1, 8.11, -2.01], ["Al", 10.1, 10.08, -4.17], ["Al", 8.05, 10.06, 2.02], ["Al", 10.17, 8.19, 2.03], ["Al", 10.12, 10.11, 0.05], ["Al", 8.13, 9.99, 6.04], ["Al", 10.15, 9.98, 4.15], ["Al", 10.08, 12.3, -6.08], ["Al", 10.13, 6.16, 4.12], ["Al", 7.89, 14.03, -2.09], ["Al", 10.14, 12.36, -2.08], ["Al", 8.18, 14.08, 2.11], ["Al", 10.15, 12.01, 2.13], ["Al", 10.15, 14.05, 0.01], ["Al", 8.18, 2.0, -2.1], ["Al", 10.13, 12.07, 5.98], ["Al", 8.25, 18.0, -2.04], ["Al", 10.17, 15.88, -2.06], ["Al", 10.13, 18.03, -4.32], ["Al", 8.42, 6.08, -6.16], ["Al", 10.12, 16.01, 2.1], ["Al", 12.22, 10.01, -10.09], ["Al", 14.14, 8.0, -10.09], ["Al", 14.13, 1.98, -0.09], ["Al", 12.15, 6.06, -2.02], ["Al", 14.16, 4.06, -2.03], ["Al", 14.18, 6.11, -4.11], ["Al", 12.23, 6.11, 2.02], ["Al", 14.15, 3.92, 2.07], ["Al", 14.15, 6.09, 0.09], ["Al", 12.12, 10.05, -6.13], ["Al", 14.15, 8.18, -6.13], ["Al", 12.07, 10.12, -2.06], ["Al", 14.21, 8.17, -2.01], ["Al", 14.14, 10.12, -3.94], ["Al", 14.16, 10.03, 0.06], ["Al", 14.13, 16.59, -6.05], ["Al", 12.04, 14.2, -6.15], ["Al", 14.12, 11.98, -6.14], ["Al", 14.16, 6.07, 3.9], ["Al", 14.18, 12.1, -2.0], ["Al", 14.18, 14.08, -3.81], ["Al", 12.02, 14.06, 2.17], ["Al", 14.12, 11.95, 2.02], ["Al", 14.18, 14.1, -0.17], ["Al", 12.04, 1.98, -2.13], ["Al", 14.12, 11.71, 6.11], ["Al", 14.17, 14.09, 4.06], ["Al", 12.14, 18.06, -2.03], ["Al", 14.13, 16.09, -2.06], ["Al", 11.88, 6.09, -6.13], ["Al", 14.13, 16.07, 2.02], ["Al", 14.14, 6.02, -8.03], ["Sc", 16.14, 20.11, -4.05], ["Sc", 0.01, 4.06, -4.06], ["Sc", 16.16, 3.99, -0.02], ["Sc", 0.03, 8.03, -8.08], ["Sc", 0.06, 8.19, -4.02], ["Sc", 0.07, 8.05, 0.02], ["Sc", 16.1, 8.06, 4.06], ["Sc", 16.15, 12.05, -8.11], ["Sc", 0.02, 11.99, -4.03], ["Sc", 0.02, 12.08, -0.03], ["Sc", 16.16, 12.07, 4.02], ["Sc", 16.15, 16.13, -4.05], ["Sc", 0.06, 16.13, 0.05], ["Sc", 4.08, 20.1, -4.07], ["Sc", 4.01, 4.06, -4.08], ["Sc", 3.99, 4.08, -0.01], ["Sc", 4.04, 8.04, -8.11], ["Sc", 4.0, 8.14, -4.08], ["Sc", 3.92, 7.95, -0.03], ["Sc", 3.97, 8.01, 4.04], ["Sc", 4.0, 12.07, -8.14], ["Sc", 4.07, 12.05, -4.04], ["Sc", 4.04, 12.09, 0.0], ["Sc", 4.02, 12.06, 4.03], ["Sc", 4.04, 16.06, -4.07], ["Sc", 4.02, 16.12, 0.0], ["Sc", 8.09, 20.09, -4.08], ["Sc", 8.08, 4.06, -4.06], ["Sc", 8.1, 4.02, 0.0], ["Sc", 8.16, 8.01, -8.11], ["Sc", 8.1, 8.05, -4.08], ["Sc", 8.08, 8.07, -0.02], ["Sc", 8.06, 8.02, 4.05], ["Sc", 8.11, 12.13, -8.12], ["Sc", 8.06, 12.24, -4.14], ["Sc", 8.05, 12.08, 0.01], ["Sc", 8.03, 12.06, 4.04], ["Sc", 8.21, 15.88, -4.23], ["Sc", 8.12, 16.09, 0.03], ["Sc", 12.15, 20.02, -4.11], ["Sc", 12.17, 4.07, -4.05], ["Sc", 12.14, 4.0, -0.01], ["Sc", 12.08, 8.01, -8.09], ["Sc", 12.13, 8.09, -4.06], ["Sc", 12.14, 8.1, 0.03], ["Sc", 12.32, 8.27, 3.97], ["Sc", 12.15, 12.09, -8.14], ["Sc", 12.09, 12.21, -4.07], ["Sc", 12.13, 12.08, 0.02], ["Sc", 12.21, 11.91, 4.06], ["Sc", 12.09, 16.08, -4.13], ["Sc", 12.09, 16.07, 0.03], ["Ru", 1.93, 6.02, 0.01], ["Ru", 16.11, 10.1, -1.91], ["Ru", 2.05, 10.1, -4.0], ["Ru", 1.93, 8.11, 2.09], ["Ru", 0.04, 14.12, -2.0], ["Ru", 1.99, 12.05, 6.04], ["Ru", 2.03, 16.05, 2.07], ["Ru", 2.02, 6.08, -8.19], ["Ru", 4.07, 6.05, -2.12], ["Ru", 4.13, 10.1, -6.14], ["Ru", 6.06, 12.03, -2.0], ["Ru", 6.0, 14.1, -4.11], ["Ru", 10.14, 8.1, -6.06], ["Ru", 10.1, 16.09, -6.22], ["Ru", 8.05, 14.06, -6.24], ["Ru", 10.12, 14.08, -4.11], ["Ru", 10.1, 14.03, 4.07], ["Ru", 10.14, 5.94, -8.2], ["Ru", 14.12, 10.01, -8.13], ["Ru", 12.13, 10.1, 1.97], ["Ru", 14.25, 8.03, 1.96], ["Ru", 12.08, 10.12, 6.08], ["Ru", 14.3, 10.12, 4.0], ["Ru", 12.17, 14.09, -1.94], ["Ru", 14.22, 18.11, -3.95]]}, "run_times": ["relaxations with the learned potential PET-MAD, and not DFT, 4 runs (208 atoms): 44 to 47 s each on 4 vCPUs (AMD EPYC).", "PBEsol relaxation, in VASP, 4 runs (208 atoms): 578 to 4,295 s each on 32 vCPUs (AMD EPYC, Intel Xeon).", "r²SCAN single point with optical matrix elements, in VASP, 6 runs (208 atoms): 1,644 to 3,197 s each on 32 vCPUs (AMD EPYC, Intel Xeon).", "PBEsol single point with optical matrix elements, in VASP, 6 runs (208 atoms): 1,026 to 2,520 s each on 32 vCPUs (AMD EPYC, Intel Xeon).", "LDA single point with optical matrix elements, in VASP, 6 runs (208 atoms): 1,323 to 2,200 s each on 32 vCPUs (AMD EPYC, Intel Xeon)."]}